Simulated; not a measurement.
{"formula": "Ag2BiGaS4", "space_group": "Pmn2_1", "property": "refractive index and optical absorption", "method": {"name": "r²SCAN with spin–orbit coupling, by independent particles, with the shift that would give HSE06's gap without the coupling, and without excitons, local fields or phonons", "program": "dft", "known_error": "In our tests it missed 15 measured gaps of compounds of Tl, Pb or Bi by 0.4 eV on average, mostly too low, and eight refractive indices were 4% too high."}, "notes": ["Each transition is smeared by 0.1 eV, which limits how well an onset is placed.", "The remaining notes are on the crystal's structure and ground state.", "r²SCAN puts Cu's and Ag's filled d levels too high, so such a compound's gap is typically 0.6 to 1.1 eV too narrow, and can close.", "With spin–orbit coupling a gap in r²SCAN is usually too narrow, so it needn't be nearer the real one than the gap without."], "caution": "Some of these results are doubtful; see the notes after them.", "values": {"refractive_index_at_long_wavelengths": 2.74, "electronic_permittivity": 7.52, "refractive_index_at_589_nm": 3.47, "refractive_index_at_589_nm_by_polarisation": {"along a": 4.16, "along b": 2.96, "along c": 3.28}, "birefringence_at_long_wavelengths": 0.42, "birefringence_at_589_nm": 1.201, "abbe_number": null, "onset_of_direct_absorption_at_1_per_μm_eV": 1.99, "onset_above_band_gap_eV": 0.3, "onset_of_direct_absorption_at_10_per_μm_eV": 2.21, "direct_absorption_at_589_nm_per_μm": 4.9, "efficiency_of_an_ideal_solar_cell_0.5_μm_thick_by_direct_absorption_percent": 18.9}, "structure": {"cell": {"a": 8.981, "b": 6.713, "c": 6.372}, "sites": [["Ag", "4b", 0.2525, 0.1904, 0], ["Bi", "2a", 0, 0.2894, 0.478], ["Ga", "2a", 0, 0.6644, 0.9985], ["S", "2a", 0, 0.3396, 0.8871], ["S", "2a", 0, 0.6616, 0.3638], ["S", "4b", 0.2084, 0.8213, 0.8944]], "relaxed_in": "r²SCAN", "starting_structure": "a calculated one from the Alexandria database"}, "ground_state": {"method": "r²SCAN", "program": "dft", "energy_above_hull_meV_per_atom": 54, "magnetic_order": "none"}, "notes_on_the_results": {"notes": ["Every transition is moved up by 0.64 eV, which without the coupling would make the least direct gap 2.19 eV, as in HSE06. The coupling narrows r²SCAN's least direct gap by 0.23 eV, to 1.32 eV, which the shift makes 1.96 eV. It narrows r²SCAN's band gap by 0.22 eV, and the same change turns the 1.91 eV in HSE06 into 1.69 eV.", "The absorption at 589 nm is rough: near that height above the edge, a sum on this k-mesh without the coupling is up to 60% off the converged absorption.", "Some polarisation reaches 1 per μm at 1.96 eV, and at 2.08 eV all of them do, a spread of 0.12 eV. By axis, it is first reached at 1.96 eV along a, 2.08 eV along b and 2.04 eV along c.", "Up to 9 eV, the mean ε₂, smoothed, has peaks of 5.9 at 2.7 eV, 7.2 at 4.1 eV and 7.3 at 5.9 eV.", "Light of 589 nm lies above the direct gap, so the index there is the real part of a complex one, which we haven't tested and which can change fast with the wavelength. The mean index rises by 0.0240 from 656 to 486 nm, for an Abbe number of 102.8, which doesn't count, since the crystal absorbs at or near those wavelengths.", "The mean indices, the absorption, its onsets and the efficiency are from n and k averaged over the three principal polarisations, whose permittivities are the eigenvalues of the complex tensor. The electronic permittivity is the mean of those eigenvalues in the static limit, and so needn't be the mean index squared. At 589 nm the three polarisations have indices of 2.96, 3.28 and 4.16, and coefficients 4πk/λ of 1.3, 2.2 and 11 per μm. Where the polarisations differ much, a real film or powder can be far from their mean, depending on its grains' size and orientation.", "Sunlight (AM1.5G) offers 22.6 mA/cm² above the band gap of 1.69 eV, of which a film 500 nm thick on a mirror, with no reflection at its front, absorbs 14.9 by direct transitions. With only the radiative loss of a perfect absorber with that gap, a film's efficiency would be 18.9%.", "Without the coupling, by the same functional and shift, absorption would reach 1 per μm at 2.36 eV, which is 0.45 eV above its band gap of 1.91 eV; the spread between polarisations would be 0.25 eV; the index at 589 nm would be 2.96; a film's efficiency would be 12.5%."]}, "run_times": {"this_property": ["r²SCAN single point (16 atoms, 24 k-points): 14 s on 4 vCPUs (AMD EPYC).", "HSE06 single point with band energies (16 atoms, 54 k-points, bands at 7 k-points): 64 s on 16 vCPUs (AMD EPYC).", "r²SCAN+SOC single point with band energies (16 atoms, 24 k-points, with a search for the band edges over many further k-points): 36 s on 16 vCPUs (AMD EPYC).", "r²SCAN+SOC single point with independent-particle optics (16 atoms, 54 k-points, 1,458-point k-mesh for the optics, 142 empty bands): 37 min on 32 vCPUs (AMD EPYC).", "r²SCAN single point with independent-particle optics (16 atoms, 54 k-points, 1,458-point k-mesh for the optics, 71 empty bands): 5.7 min on 16 vCPUs (AMD EPYC).", "r²SCAN single point with independent-particle optics (16 atoms, 54 k-points, 71 empty bands): 15 min on 4 vCPUs (AMD EPYC).", "Together these used 23 vCPU-hours."]}}